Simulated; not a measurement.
{"formula": "Sb2Se3", "space_group": "Fdd2", "property": "Raman spectrum", "method": {"name": "harmonic modes at Γ, from force constants by displacements in r²SCAN+rVV10, and Born charges and Raman tensors by perturbation theory in r²SCAN, with Placzek's formula for a powder's areas at 532 nm and 300 K, off resonance", "program": "The DFT code, with our own scripts for the modes, their symmetries and their areas", "known_error": "In our tests on 40 insulators, half of 110 measured Raman lines were met within 1.4%, and nine in ten within 7%; none of those crystals had an imaginary mode at Γ."}, "notes": ["Strongest means of largest area. Widths aren't calculated, and a narrow line may stand taller.", "A mode whose frequency is imaginary or zero has no Raman strength.", "Only a few kinds of bond are examined in naming a mode's motion, so it may also stretch others.", "Polar modes are given at their transverse frequencies, with only the Raman area that is scattered within about 15 cm⁻¹ of those. Their longitudinal and oblique waves scatter at other frequencies, and are left out of the lines, the total and the shares.", "A negative frequency is an imaginary one.", "Stability away from Γ wasn't calculated.", "The values leave out spin–orbit coupling.", "The remaining notes are on the crystal's structure and ground state.", "The ground state's two gaps alone don't show whether spin–orbit coupling has inverted the bands.", "With spin–orbit coupling a gap in r²SCAN+rVV10 is usually too narrow, unless the bands are inverted, so it needn't be nearer the real one than the gap without."], "caution": "Some of these results are doubtful; see the notes after them.", "values": {"lines_allowed_by_symmetry": 27, "strongest_line_cm-1": null, "strongest_line_percent_of_area": null, "strongest_line_efficiency_1e-9_per_cm_per_sr": null, "total_efficiency_1e-9_per_cm_per_sr": null, "lines": [{"frequency_cm-1": -59, "symmetry": "B2", "area_percent_of_strongest": null, "kinetic_energy_and_motion": "Sb 65%, Se 35%; stretches Sb–Se"}, {"frequency_cm-1": -31, "symmetry": "B1", "area_percent_of_strongest": null, "kinetic_energy_and_motion": "Se 75%, Sb 25%; stretches Sb–Se"}, {"frequency_cm-1": 50, "symmetry": "B1", "area_percent_of_strongest": null, "kinetic_energy_and_motion": "Sb 72%, Se 28%"}, {"frequency_cm-1": 62, "symmetry": "B2", "area_percent_of_strongest": null, "kinetic_energy_and_motion": "Se 80%, Sb 20%"}, {"frequency_cm-1": 63, "symmetry": "A2", "area_percent_of_strongest": null, "kinetic_energy_and_motion": "Sb 97%"}, {"frequency_cm-1": 66, "symmetry": "A1", "area_percent_of_strongest": null, "kinetic_energy_and_motion": "Sb 88%"}, {"frequency_cm-1": 67, "symmetry": "B1", "area_percent_of_strongest": null, "kinetic_energy_and_motion": "Se 64%, Sb 36%; stretches Sb–Se"}, {"frequency_cm-1": 72, "symmetry": "B2", "area_percent_of_strongest": null, "kinetic_energy_and_motion": "Sb 78%, Se 22%"}, {"frequency_cm-1": 86, "symmetry": "A1", "area_percent_of_strongest": null, "kinetic_energy_and_motion": "Sb 79%, Se 21%"}, {"frequency_cm-1": 88, "symmetry": "A2", "area_percent_of_strongest": null, "kinetic_energy_and_motion": "Se 91%"}, {"frequency_cm-1": 101, "symmetry": "A2", "area_percent_of_strongest": null, "kinetic_energy_and_motion": "Sb 66%, Se 34%"}, {"frequency_cm-1": 106, "symmetry": "B2", "area_percent_of_strongest": null, "kinetic_energy_and_motion": "Se 55%, Sb 45%"}, {"frequency_cm-1": 110, "symmetry": "B1", "area_percent_of_strongest": null, "kinetic_energy_and_motion": "Se 65%, Sb 35%"}, {"frequency_cm-1": 110, "symmetry": "B2", "area_percent_of_strongest": null, "kinetic_energy_and_motion": "Se 96%"}, {"frequency_cm-1": 121, "symmetry": "A1", "area_percent_of_strongest": null, "kinetic_energy_and_motion": "Se 95%"}, {"frequency_cm-1": 122, "symmetry": "B1", "area_percent_of_strongest": null, "kinetic_energy_and_motion": "Se 97%; stretches Sb–Se"}, {"frequency_cm-1": 127, "symmetry": "B1", "area_percent_of_strongest": null, "kinetic_energy_and_motion": "Se 71%, Sb 29%"}, {"frequency_cm-1": 132, "symmetry": "A2", "area_percent_of_strongest": null, "kinetic_energy_and_motion": "Se 69%, Sb 31%"}, {"frequency_cm-1": 138, "symmetry": "A2", "area_percent_of_strongest": null, "kinetic_energy_and_motion": "Se 96%"}, {"frequency_cm-1": 147, "symmetry": "A1", "area_percent_of_strongest": null, "kinetic_energy_and_motion": "Se 79%, Sb 21%"}, {"frequency_cm-1": 155, "symmetry": "A1", "area_percent_of_strongest": null, "kinetic_energy_and_motion": "Se 77%, Sb 23%"}, {"frequency_cm-1": 161, "symmetry": "B2", "area_percent_of_strongest": null, "kinetic_energy_and_motion": "Se 85%, Sb 15%; stretches Sb–Se"}, {"frequency_cm-1": 168, "symmetry": "A2", "area_percent_of_strongest": null, "kinetic_energy_and_motion": "Se 54%, Sb 46%; stretches Sb–Se"}, {"frequency_cm-1": 181, "symmetry": "B2", "area_percent_of_strongest": null, "kinetic_energy_and_motion": "Se 78%, Sb 22%"}, {"frequency_cm-1": 200, "symmetry": "A1", "area_percent_of_strongest": null, "kinetic_energy_and_motion": "Se 65%, Sb 35%; stretches Sb–Se"}, {"frequency_cm-1": 203, "symmetry": "A2", "area_percent_of_strongest": null, "kinetic_energy_and_motion": "Se 54%, Sb 46%; stretches Sb–Se"}, {"frequency_cm-1": 208, "symmetry": "B1", "area_percent_of_strongest": null, "kinetic_energy_and_motion": "Se 50%, Sb 50%; stretches Sb–Se"}], "optical_modes_by_where_symmetry_allows_them": {"Raman": "7A2", "Raman and infrared": "6A1 + 7B1 + 7B2"}, "mean_electronic_permittivity": 24.5}, "measured": ["Measured on Sb2Se3 (Pnma): electronic permittivity 13.7 (in the basal plane).", "Measured on Sb2Se3 (Sb2S3 type, Pnma): electronic permittivity 15.1 (single crystal, along c, 90 K, infrared reflectivity)."], "structure": {"cell": {"a": 12.58, "b": 13.102, "c": 6.902}, "sites": [["Sb", "16b", 0.1213, 0.1967, 0], ["Se", "8a", 0, 0, 0.0743], ["Se", "16b", 0.0502, 0.1352, 0.6148]], "relaxed_in": "r²SCAN+rVV10", "starting_structure": "a calculated one from the Alexandria database"}, "ground_state": {"method": "r²SCAN+rVV10", "program": "dft", "energy_above_hull_meV_per_atom": 107, "magnetic_order": "none"}, "notes_on_the_results": {"notes": ["In r²SCAN+rVV10 the crystal has almost no gap, so any laser would be in resonance.", "In r²SCAN+rVV10 the least direct gap is only 0.30 eV, under our limit of 0.7 eV, below which a response of third order depends strongly on the gap, and may not be converged. So the lines' areas are unsettled, and nothing that rests on them counts as a value.", "By the unsettled areas, the line of largest area above 50 cm⁻¹, at 86 cm⁻¹ and of symmetry A1, has an efficiency of 2687615 × 10⁻⁹ per cm and steradian, and 38% of the area of all the transverse lines above 50 cm⁻¹. Together, they have 7020919 × 10⁻⁹ per cm and steradian.", "In the vibration at 86 cm⁻¹, with the largest move of an atom taken as 0.1 Å, the first-order changes of length include −0.06 to +0.09 Å for Sb–Se (2.66 to 3.18 Å long, and changing most at 3.18).", "For the three strongest lines by the unsettled areas, the sites with at least 15% of the kinetic energy are: Sb (79%) and Se2 (21%) in the A1 line at 86 cm⁻¹; Se2 (95%) in the A1 line at 121 cm⁻¹; Sb (88%) in the A1 line at 66 cm⁻¹. An element's sites are numbered in the structure's order.", "With a least direct gap of only 0.30 eV in r²SCAN+rVV10, the Raman strengths are rough, and in our test a gap of 1.2 eV gave ZnO the wrong strongest line. They grow fast as a gap narrows, so any error in the gap shows in them, and a laser of 2.33 eV that is near the real gap, or above it, gives other strengths, by resonance.", "An imaginary frequency means that in r²SCAN+rVV10 the crystal would distort along that vibration. Moving the atoms along the vibration at 59i cm⁻¹ would lower the space group to Cc.", "The remaining notes are on the crystal's structure and ground state.", "The crystal lies 107 meV per atom above another structure of this formula, a measured one (COD 1537807) in space group Pnma, whose strongest bonds, judged by their lengths, form chains.", "In r²SCAN+rVV10, a gap as narrow as this crystal's is often half the real one, or less."]}, "run_times": {"this_property": ["r²SCAN+rVV10 finite-difference Γ-point phonons with their ground state (10 atoms, 160 k-points): 2.6 min on 16 vCPUs (AMD EPYC).", "r²SCAN DFPT permittivity and Born charges with their ground state (10 atoms, 160 k-points, 7×7×7 k-mesh for the density and further k-points of its own for the field's response): 84 s on 16 vCPUs (AMD EPYC).", "r²SCAN DFPT Raman tensors and χ⁽²⁾ with their ground state (10 atoms, 4×4×4 k-mesh, 6×6×6 k-mesh for the density and further k-points of its own for the field's response): 30 min on 16 vCPUs (AMD EPYC).", "Together these used 9.0 vCPU-hours."]}}